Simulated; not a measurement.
{"formula": "RuO2", "space_group": "P4_2/mnm", "property": "the optical frequencies, with the atoms that move in each", "method": {"name": "lattice dynamics at Γ, starting from the crystal as relaxed in PBEsol", "program": "our DFT code", "run_in": "PBEsol", "as_run": ["Our DFT code calculated the vibrations at Γ by perturbation theory in PBEsol, for the relaxed crystal."], "in_general": "The harmonic frequencies at the zone centre of the primitive cell are calculated in the ground state's own method and magnetic order, for a metal or an insulator. They leave out the longitudinal shift, anharmonicity and the rest of the zone, so they can't show that a crystal is stable. Against 15 or more crystals' measurements, r²SCAN's and HSE06's highest frequency was typically 2 or 3% off, more if soft. Our DFT code gives the force constants, or VASP the forces on displaced atoms, from which our own scripts take them. The scripts impose the crystal's symmetry and the acoustic sum rule, and find the modes."}, "notes": ["Our DFT code calculated the vibrations at Γ by perturbation theory in PBEsol, for the relaxed crystal."], "values": {"lowest_optical_vibration_at_Γ_in_cm⁻¹": 180, "highest_vibration_at_Γ_without_the_longitudinal_shift_in_cm⁻¹": 715}, "structure": {"cell": {"a": 4.465, "c": 3.093}, "sites": [["Ru", "2a", 0, 0, 0], ["O", "4f", 0.3061, 0.3061, 0]], "relaxed_in": "PBEsol", "starting_structure": "a measured one from the Crystallography Open Database"}, "notes_on_the_results": {"notes": ["Optical vibrations at Γ in cm⁻¹, each with the element that has the largest share of its kinetic energy: 180 (100% O), 189 (92% Ru), 284 (×2, 97% Ru), 415 (100% O), 429 (×2, 84% O), 510 (×2, 100% O), 562 (76% O), 593 (92% O), 626 (100% O), 644 (×2, 90% O), 715 (100% O).", "Each element's frequency in cm⁻¹, if one of its atoms moved in every primitive cell, all in step, with the other atoms held, as a root mean square over sites and directions: Ru 271 and O 520. That leaves out the forces between an atom and its own copies, the nearest 3.1 Å away, so an atom that moved alone could be far faster. The root mean square of all the frequencies at Γ, with the three acoustic ones as zero, is 453 cm⁻¹."]}, "run_times": {"this_calculation": ["Our DFT code, PBEsol DFPT Γ-point phonons with their ground state (6 atoms, 1,408 k-points): 35 s on 16 vCPUs (Intel Xeon)."]}}